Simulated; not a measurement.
{"formula": "Mo5Cr4", "space_group": "I4/mmm", "property": "Bader charges", "method": {"name": "r²SCAN, with Bader's analysis of the density", "program": "our DFT code", "known_error": "In our tests on over 100 crystals, our DFT code's and VASP's mean charges of an element differed by 0.01 e in the median, and by about 0.3 e at most, in perchlorates, where our DFT code's match a calculation with all the electrons."}, "notes": ["Sites are numbered by element in the order of the structure's list, and are given only where an element's atoms differ by 0.05 e or more.", "A Bader charge is not an oxidation state: in a salt it's usually smaller, and in an alloy it also counts how the atoms share the space.", "Our own script averages the atoms' charges, and gives any maximum of the density on a bond between two like atoms of a non-metal or metalloid to those atoms.", "Electrons between the atoms, as in an electride, count as an atom's unless the density has a maximum there.", "The remaining notes are on the crystal's structure and ground state.", "r²SCAN puts the magnetic metals Cr, Fe and Co too low in energy beside many of their compounds, so one that has been made can seem unstable, most of all where that element is among its competing phases.", "r²SCAN can give a metal moments that are too large, or that the real one lacks, and can choose the wrong order."], "values": {"mean_charges_e": {"Mo": -0.15, "Cr": 0.19}, "charges_of_unlike_sites_e": {"Mo1": -0.07, "Mo2": -0.18}, "mean_basin_volumes_Å3": {"Mo": 16.0, "Cr": 12.6}}, "structure": {"cell": {"a": 9.196, "c": 3.081}, "sites": [["Mo", "2a", 0, 0, 0], ["Mo", "8h", 0.3309, 0.3309, 0], ["Cr", "8i", 0.3375, 0, 0]], "relaxed_in": "r²SCAN", "starting_structure": "a calculated one from the Alexandria database"}, "ground_state": {"method": "r²SCAN", "program": "our DFT code", "energy_above_hull_meV_per_atom": 131, "magnetic_order": "antiferromagnetic"}, "run_times": {"this_property": ["Our DFT code, r²SCAN single point with Bader charges (18 atoms, 352 k-points, spin-polarised): 32 s on 16 vCPUs (AMD EPYC)."]}}